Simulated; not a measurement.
{"formula": "RuIrCu", "space_group": "P4/nmm", "property": "optical response and colour of a metal", "method": {"name": "r²SCAN", "program": "dft", "known_error": "In our tests on 21 metals, its reflectance near 633 nm missed the measured one by 4 percentage points in the median, but by 19 to 28 in copper, TiN and AuAl₂, and in an earlier test by 38 in VN."}, "notes": ["The spectrum is that of independent particles, without local fields or spin–orbit coupling. The free electrons' damping isn't calculated, but taken as 0.1 eV. The transitions between bands are smeared by 0.1 eV, and their lifetimes, which would smooth peaks and dips, are left out.", "A reflectance is a flat surface's at normal incidence, and the colour is that of its mirror reflection in daylight. They and ε are means over polarisations. The film is free-standing and has that mean ε, and the sunlight is AM1.5G. The sphere is far smaller than the wavelength, and a value for a range is a mean over photon energy.", "r²SCAN puts the filled d bands of Cu too high, so any transitions from them begin too low, in a true metal by some tenths of an eV.", "The lowest plasmon is taken as the first energy at which ε₁ rises through zero with an ε₂ under 2, or under 5 if that zero is sharp."], "structure": {"origin_choice": 2, "cell": {"a": 2.696, "c": 10.866}, "sites": [["Ru", "2c", 0.25, 0.25, 0.0914], ["Ir", "2c", 0.25, 0.25, 0.7424], ["Cu", "2c", 0.25, 0.25, 0.4262]], "relaxed_in": "r²SCAN", "starting_structure": "a calculated one from the Alexandria database"}, "values": {"unscreened_plasma_energy_of_free_electrons_eV": 6.21, "least_unscreened_plasma_energy_over_polarisations_eV": 4.7, "polarisation_of_plasmon_and_onset": "across c", "lowest_plasmon_eV": null, "interband_onset_eV": null, "reflectance_percent": {"450 nm": 73, "550 nm": 70, "633 nm": 72, "650 nm": 72}, "permittivity_at_633_nm": {"ε1": -17, "ε2": 42}, "interband_ε2": {"0.5 eV": 129, "0.75 eV": 88, "1 eV": 66, "1.25 eV": 63, "1.5 eV": 55, "2 eV": 40, "3 eV": 19, "5 eV": 5.9}, "plasmonic_quality_−ε1/ε2_at_633_nm": 0.4, "colour_CIELAB": {"L*": 87, "a*": 1, "b*": -1, "C*": 2}, "sunlight_absorbed_by_an_opaque_piece_percent": 26, "daylight_through_a_10_nm_film_percent": 9, "width_of_hyperbolic_range_eV": 0.0, "absorption_of_a_small_sphere_in_water_um2_per_um3": {"400 to 700 nm": 7.6, "700 to 1350 nm": 2.4}, "mean_interband_ε2_from_800_to_2500_nm": 75}, "ground_state": {"method": "r²SCAN", "program": "dft", "energy_above_hull_meV_per_atom": 77, "magnetic_order": "none"}, "notes_on_the_results": {"notes": ["The free electrons' plasma energy is 6.21 eV (6.8 across c and 4.7 along c). The plasmon is given for light polarised across c, where the crystal conducts best. That polarisation's ε₁ first rises through zero at 10.50 eV, but with an ε₂ of 2.5 that is too damped to count as a plasmon. With such a loss a zero counts only if its width is under a fifth of its energy, and this one's width is more than that energy. That polarisation has no plasmon up to 24 eV.", "For light polarised across c, the ε₂ of the transitions between bands is already over 1 at 0.3 eV, the lowest energy that is looked at, so no onset is given.", "The absorption of a small sphere of it in water has no strong, clear peak between 0.5 and 5 eV, but rises to 60 μm² per μm³ by 5 eV. The sphere's plasmon needs ε₁ near −3.5 and a small ε₂."]}, "run_times": {"this_property": ["r²SCAN single point with independent-particle optics (6 atoms, 768 k-points, 192-point k-mesh for the optics, 101 bands, k·p interpolation between the k-points): 1.7 min on 4 vCPUs (Intel Xeon)."]}}